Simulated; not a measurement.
{"formula": "Sr2Ir5Ge4", "space_group": "Fmmm", "property": "optical response and colour of a metal", "method": {"name": "r²SCAN", "program": "dft", "known_error": "In our tests on 21 metals, its reflectance near 633 nm missed the measured one by 4 percentage points in the median, but by 19 to 28 in copper, TiN and AuAl₂, and in an earlier test by 38 in VN."}, "notes": ["The spectrum is that of independent particles, without local fields or spin–orbit coupling. The free electrons' damping isn't calculated, but taken as 0.1 eV. The transitions between bands are smeared by 0.1 eV, and their lifetimes, which would smooth peaks and dips, are left out.", "A reflectance is a flat surface's at normal incidence, and the colour is that of its mirror reflection in daylight. They and ε are means over polarisations. The film is free-standing and has that mean ε, and the sunlight is AM1.5G. The sphere is far smaller than the wavelength, and a value for a range is a mean over photon energy.", "The lowest plasmon is taken as the first energy at which ε₁ rises through zero with an ε₂ under 2, or under 5 if that zero is sharp. The strongest peak of energy loss can lie far higher. Over 8 eV ε₁ often grazes zero, so the plasmon can be many eV wide, and another zero could have counted. Its energy hasn't been tested against measurement."], "structure": {"cell": {"a": 5.742, "b": 10.064, "c": 14.508}, "sites": [["Sr", "8i", 0, 0, 0.374], ["Ir", "4a", 0, 0, 0], ["Ir", "8e", 0.25, 0.25, 0], ["Ir", "8f", 0.25, 0.25, 0.25], ["Ge", "16m", 0, 0.1627, 0.1279]], "relaxed_in": "r²SCAN", "starting_structure": "a calculated one from the Alexandria database"}, "values": {"unscreened_plasma_energy_of_free_electrons_eV": 3.95, "least_unscreened_plasma_energy_over_polarisations_eV": 1.82, "polarisation_of_plasmon_and_onset": "along c", "lowest_plasmon_eV": 16.79, "interband_onset_eV": null, "reflectance_percent": {"450 nm": 43, "550 nm": 51, "633 nm": 57, "650 nm": 58}, "permittivity_at_633_nm": {"ε1": -2.6, "ε2": 14}, "interband_ε2": {"0.5 eV": 41, "0.75 eV": 40, "1 eV": 32, "1.25 eV": 24, "1.5 eV": 18, "2 eV": 13, "3 eV": 8.6, "5 eV": 6.3}, "plasmonic_quality_−ε1/ε2_at_633_nm": 0.18, "colour_CIELAB": {"L*": 77, "a*": 0, "b*": 8, "C*": 8}, "sunlight_absorbed_by_an_opaque_piece_percent": 45, "daylight_through_a_10_nm_film_percent": 34, "width_of_hyperbolic_range_eV": 0.0, "absorption_of_a_small_sphere_in_water_um2_per_um3": {"400 to 700 nm": 21, "700 to 1350 nm": 4.6}, "mean_interband_ε2_from_800_to_2500_nm": 31}, "ground_state": {"method": "r²SCAN", "program": "dft", "energy_above_hull_meV_per_atom": 67, "magnetic_order": "none"}, "notes_on_the_results": {"notes": ["The free electrons' plasma energy is 3.95 eV (2.7 along a, 1.8 along b and 6.0 along c). The plasmon is given for light polarised along c, where the crystal conducts best. That polarisation's ε₁ first rises through zero at 3.82 eV, but with an ε₂ of 7.2 that is too damped to count as a plasmon. The lowest zero that is sharp, or has little loss, is the plasmon at 16.79 eV.", "For light polarised along c, the ε₂ of the transitions between bands is already over 1 at 0.3 eV, the lowest energy that is looked at, so no onset is given. A clear window, in which it stays under 1 just above the plasmon, is looked for only where the plasmon lies under 5 eV.", "At 633 nm, by axis, ε is 2.9 + 17i along a, 4.0 + 15i along b and −15 + 9.4i along c. Depending on the polarisation, it reflects 49% along a, 45% along b and 77% along c, a contrast of 32 points.", "The absorption of a small sphere of it in water has no strong, clear peak between 0.5 and 5 eV, but rises to 48 μm² per μm³ by 5 eV. The sphere's plasmon needs ε₁ near −3.5 and a small ε₂.", "From 0.37 eV to 3.82 eV, ε₁ is negative for one polarisation and positive for another, and that is the widest of several such stretches. But to count as hyperbolic it has to be larger in size than ε₂ in both, and no such range is 0.05 eV wide. Within that stretch it comes nearest at 1.12 eV, where ε is 1.5 + 26i along a, 15 + 15i along b and −46 + 40i along c."]}, "run_times": {"this_property": ["r²SCAN single point with independent-particle optics (11 atoms, 324 k-points, 179 bands, k·p interpolation between the k-points): 2.4 min on 4 vCPUs (AMD EPYC)."]}}